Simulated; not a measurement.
{"series": "Ions by the loss of EtCp from Mo(EtCp)(CO)ₙ, in the gas", "what_changes": "the number of CO ligands, n", "about": "These values are gathered from the members' own records, and the series may have further members that aren't given here. A pair of members is compared in the methods that have both. The methods disagree on it if two put it in opposite orders, each by more than any stated margin, and it's otherwise too close to tell if one is within that margin. Signs are counted likewise. A percentage is null where the mean size is within the margin. Agreement between methods doesn't show that they're right.", "quantities": [{"quantity": "the threshold at 0 K of dissociative attachment, with the electron on what is lost, in eV", "methods_and_checks": ["A threshold is the least energy that an electron has to bring for the parts at rest, with no barrier or resonance calculated, and a negative one means that the step gives out energy. Single points in PySCF, in a triple-zeta basis with diffuse functions (quadruple zeta for CCSD(T)), on ωB97X-D3(BJ) structures, with a shared spin–orbit shift and, unless the value is vertical, zero-point energy. A member may never have been made. Each ion has the lowest form that any start reached. Other isomers weren't searched for, and may lie lower. Thresholds of attachment aren't checked against measurements."], "members": [{"member": "e⁻ + Mo(EtCp) → Mo + EtCp⁻", "ωB97M-V": 0.59, "PBE0-D3(BJ)": 0.5, "r²SCAN-D4": 0.42, "B2GP-PLYP-D3(BJ)": 0.68, "CCSD(T)": 0.58}, {"member": "e⁻ + Mo(EtCp)(CO) → Mo(CO) + EtCp⁻", "note": "In the reference determinant of B2GP-PLYP-D3(BJ), Mo(EtCp)(CO) is a mixture of spins (⟨S²⟩ is 0.92, against 0.75 for a pure doublet), which makes B2GP-PLYP-D3(BJ) less sure.", "ωB97M-V": 2.47, "PBE0-D3(BJ)": 2.37, "r²SCAN-D4": 2.25, "B2GP-PLYP-D3(BJ)": 2.88}, {"member": "e⁻ + Mo(EtCp)(CO)2 → Mo(CO)2 + EtCp⁻", "note": "The singlet of Mo(CO)2 lies too close to its triplet to be sure of its spin.", "ωB97M-V": 2.82, "PBE0-D3(BJ)": 2.7, "r²SCAN-D4": 2.62, "B2GP-PLYP-D3(BJ)": 2.93}], "agreement": {"margin": 0.05, "all methods": {"on_each_member's_sign": {"agree": 3, "disagree": 0}, "on_each_pair's_order": {"agree": 2, "disagree": 0, "too_close_to_tell": 1}}, "PBE0-D3(BJ) against ωB97M-V": {"on_each_member's_sign": {"agree": 3, "disagree": 0}, "on_each_pair's_order": {"agree": 3, "disagree": 0}, "mean_difference": -0.103, "mean_absolute_difference_as_percent_of_the_mean_size": 5.3, "mean_absolute_difference_in_changes_between_members_as_percent_of_their_mean_size": 1.3}, "r²SCAN-D4 against ωB97M-V": {"on_each_member's_sign": {"agree": 3, "disagree": 0}, "on_each_pair's_order": {"agree": 3, "disagree": 0}, "mean_difference": -0.197, "mean_absolute_difference_as_percent_of_the_mean_size": 10.0, "mean_absolute_difference_in_changes_between_members_as_percent_of_their_mean_size": 2.2}, "B2GP-PLYP-D3(BJ) against ωB97M-V": {"on_each_member's_sign": {"agree": 3, "disagree": 0}, "on_each_pair's_order": {"agree": 2, "disagree": 0, "too_close_to_tell": 1}, "mean_difference": 0.203, "mean_absolute_difference_as_percent_of_the_mean_size": 10.4, "mean_absolute_difference_in_changes_between_members_as_percent_of_their_mean_size": 14.3}}}, {"quantity": "the threshold at 0 K of dissociative ionisation, in eV", "methods_and_checks": ["A threshold is the least energy that an electron has to bring for the parts at rest, with no barrier or resonance calculated, and a negative one means that the step gives out energy. Single points in PySCF, in a triple-zeta basis with diffuse functions (quadruple zeta for CCSD(T)), on ωB97X-D3(BJ) structures, with a shared spin–orbit shift and, unless the value is vertical, zero-point energy. A member may never have been made. Each ion has the lowest form that any start reached. Other isomers weren't searched for, and may lie lower. The check that follows covers only the members that are marked as within it. On 16 measured thresholds of dissociative ionisation (of halomethanes, three hydrides and three carbonyls), ωB97M-V is off by a mean of 0.25 eV (2.1%), which passes the limit of 3% that was set beforehand, as do its trends."], "members": [{"member": "e⁻ + Mo(EtCp) → Mo⁺ + EtCp + 2 e⁻", "ωB97M-V": 9.17, "PBE0-D3(BJ)": 9.3, "r²SCAN-D4": 9.47, "B2GP-PLYP-D3(BJ)": 9.38, "CCSD(T)": 9.39}, {"member": "e⁻ + Mo(EtCp)(CO) → Mo(CO)⁺ + EtCp + 2 e⁻", "note": "In the reference determinant of B2GP-PLYP-D3(BJ), Mo(EtCp)(CO) is a mixture of spins (⟨S²⟩ is 0.92, against 0.75 for a pure doublet), which makes B2GP-PLYP-D3(BJ) less sure.", "ωB97M-V": 10.27, "PBE0-D3(BJ)": 10.45, "r²SCAN-D4": 10.46, "B2GP-PLYP-D3(BJ)": 10.83}, {"member": "e⁻ + Mo(EtCp)(CO)2 → Mo(CO)2⁺ + EtCp + 2 e⁻", "ωB97M-V": 11.11, "PBE0-D3(BJ)": 11.39, "r²SCAN-D4": 11.51, "B2GP-PLYP-D3(BJ)": 11.78}], "agreement": {"margin": 0.05, "all methods": {"on_each_member's_sign": {"agree": 3, "disagree": 0}, "on_each_pair's_order": {"agree": 3, "disagree": 0}}, "PBE0-D3(BJ) against ωB97M-V": {"on_each_member's_sign": {"agree": 3, "disagree": 0}, "on_each_pair's_order": {"agree": 3, "disagree": 0}, "mean_difference": 0.197, "mean_absolute_difference_as_percent_of_the_mean_size": 1.9, "mean_absolute_difference_in_changes_between_members_as_percent_of_their_mean_size": 7.7}, "r²SCAN-D4 against ωB97M-V": {"on_each_member's_sign": {"agree": 3, "disagree": 0}, "on_each_pair's_order": {"agree": 3, "disagree": 0}, "mean_difference": 0.297, "mean_absolute_difference_as_percent_of_the_mean_size": 2.9, "mean_absolute_difference_in_changes_between_members_as_percent_of_their_mean_size": 10.8}, "B2GP-PLYP-D3(BJ) against ωB97M-V": {"on_each_member's_sign": {"agree": 3, "disagree": 0}, "on_each_pair's_order": {"agree": 3, "disagree": 0}, "mean_difference": 0.48, "mean_absolute_difference_as_percent_of_the_mean_size": 4.7, "mean_absolute_difference_in_changes_between_members_as_percent_of_their_mean_size": 23.7}}}, {"quantity": "the threshold at 0 K of dissociative attachment, with the electron on what remains, in eV", "methods_and_checks": ["A threshold is the least energy that an electron has to bring for the parts at rest, with no barrier or resonance calculated, and a negative one means that the step gives out energy. Single points in PySCF, in a triple-zeta basis with diffuse functions (quadruple zeta for CCSD(T)), on ωB97X-D3(BJ) structures, with a shared spin–orbit shift and, unless the value is vertical, zero-point energy. A member may never have been made. Each ion has the lowest form that any start reached. Other isomers weren't searched for, and may lie lower. Thresholds of attachment aren't checked against measurements."], "members": [{"member": "e⁻ + Mo(EtCp) → Mo⁻ + EtCp", "ωB97M-V": 1.64, "PBE0-D3(BJ)": 1.76, "r²SCAN-D4": 1.67, "B2GP-PLYP-D3(BJ)": 1.84, "CCSD(T)": 1.6}, {"member": "e⁻ + Mo(EtCp)(CO) → Mo(CO)⁻ + EtCp", "note": "The methods disagree on the spin of Mo(CO)⁻: the doublet is lower in B2GP-PLYP-D3(BJ), by up to 0.11 eV. The relaxed Mo(CO)⁻ is taken as the quartet in every method. In the reference determinant of B2GP-PLYP-D3(BJ), Mo(EtCp)(CO) is a mixture of spins (⟨S²⟩ is 0.92, against 0.75 for a pure doublet), which makes B2GP-PLYP-D3(BJ) less sure. Its own record has more doubts.", "ωB97M-V": 3.27, "PBE0-D3(BJ)": 3.24, "r²SCAN-D4": 3.07, "B2GP-PLYP-D3(BJ)": 3.83}, {"member": "e⁻ + Mo(EtCp)(CO)2 → Mo(CO)2⁻ + EtCp", "ωB97M-V": 3.4, "PBE0-D3(BJ)": 3.04, "r²SCAN-D4": 2.8, "B2GP-PLYP-D3(BJ)": 3.31}], "agreement": {"margin": 0.05, "all methods": {"on_each_member's_sign": {"agree": 3, "disagree": 0}, "on_each_pair's_order": {"agree": 2, "disagree": 1}}, "PBE0-D3(BJ) against ωB97M-V": {"on_each_member's_sign": {"agree": 3, "disagree": 0}, "on_each_pair's_order": {"agree": 2, "disagree": 1}, "mean_difference": -0.09, "mean_absolute_difference_as_percent_of_the_mean_size": 6.1, "mean_absolute_difference_in_changes_between_members_as_percent_of_their_mean_size": 27.3}, "r²SCAN-D4 against ωB97M-V": {"on_each_member's_sign": {"agree": 3, "disagree": 0}, "on_each_pair's_order": {"agree": 2, "disagree": 1}, "mean_difference": -0.257, "mean_absolute_difference_as_percent_of_the_mean_size": 10.0, "mean_absolute_difference_in_changes_between_members_as_percent_of_their_mean_size": 35.8}, "B2GP-PLYP-D3(BJ) against ωB97M-V": {"on_each_member's_sign": {"agree": 3, "disagree": 0}, "on_each_pair's_order": {"agree": 2, "disagree": 1}, "mean_difference": 0.223, "mean_absolute_difference_as_percent_of_the_mean_size": 10.2, "mean_absolute_difference_in_changes_between_members_as_percent_of_their_mean_size": 36.9}}}]}